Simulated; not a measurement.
{"formula": "Ca2Rh2Sn", "space_group": "Immm", "property": "electric field gradients and quadrupole couplings", "method": {"name": "r²SCAN", "program": "dft", "known_error": "In our tests on 74 crystals, 83 quadrupole couplings of various elements lay typically 10% from the measured ones, and within 25% four times in five, though small ones can be far off."}, "notes": ["The gradients are for atoms at rest. Vzz is the tensor's principal value of largest size. A coupling is the size of eQVzz/h, for the isotope's tabulated quadrupole moment Q (Stone, IAEA, INDC(NDS)-0833, 2021).", "Spin–orbit coupling is left out, which can move the gradients at and beside Sn. In our tests it moved some heavy elements' by next to nothing, and Bi's in Bi₂Se₃ by over half."], "caution": "Some of these results are doubtful; see the notes after them.", "values": {"sites": {"Ca": {"Vzz_1e21_V_per_m2": -2.73, "asymmetry": 0.46, "Vzz_axis": "along c", "isotope": "43Ca", "quadrupole_coupling_size_MHz": 2.69, "highest_NQR_line_MHz": 0.564}, "Rh": {"Vzz_1e21_V_per_m2": -9.48, "asymmetry": 0.24}, "Sn": {"Vzz_1e21_V_per_m2": 21.2, "asymmetry": 0.42}}}, "structure": {"cell": {"a": 4.218, "b": 5.846, "c": 8.925}, "sites": [["Ca", "4i", 0, 0, 0.2985], ["Rh", "4g", 0, 0.2706, 0], ["Sn", "2b", 0, 0.5, 0.5]], "relaxed_in": "r²SCAN", "starting_structure": "a calculated one from the Alexandria database"}, "ground_state": {"method": "r²SCAN", "program": "dft", "energy_above_hull_meV_per_atom": 37, "magnetic_order": "none"}, "notes_on_the_results": {"notes": ["At Rh and Sn, a coarser mesh of k-points may change the gradient by up to a quarter, or by 0.04 × 10²¹ V/m² where it is small.", "The remaining notes are on the crystal's structure and ground state.", "Another structure of this formula, one from OQMD in space group C2/c, lies 34 meV per atom below the crystal."]}, "run_times": {"this_property": ["r²SCAN single point with electric field gradients (5 atoms, 3,645 k-points): 14 s on 16 vCPUs (AMD EPYC).", "r²SCAN single point with electric field gradients (5 atoms, 1,728 k-points): 26 s on 4 vCPUs (AMD EPYC).", "Together these used 5.5 vCPU-minutes."]}}